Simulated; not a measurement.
{"series": "Permittivity and gap: rutile TiO₂ with 1 Ba for Ti in 8 formula units, made neutral, in the lowest arrangement found, stress-free", "what_changes": "what makes it neutral", "about": "These values are gathered from the members' own records, and the series may have further members that aren't given here. A pair of members is compared in the methods that have both. The methods disagree on it if two put it in opposite orders, each by more than any stated margin, and it's otherwise too close to tell if one is within that margin. Signs are counted likewise. A percentage is null where the mean size is within the margin. Agreement between methods doesn't show that they're right.", "quantities": [{"quantity": "1000 over the mean static permittivity", "methods_and_checks": ["DFT in VASP at 0 K, in small ordered cells, from structures that the learned potential PET-MAD proposed. Each functional has its own relaxations. A ferroelectric cell's permittivity is that of one frozen domain. So a dopant or strain that makes it more polar can lower it here, and yet raise it at room temperature, by bringing the Curie point nearer. No such permittivity has a check against measurements. Of the checks against measurements that bear on such cells, r²SCAN+rVV10 passed 1 and missed 3, as the members' records say. It missed the check of changes with doping and alloying. A doped cell is one arrangement in one shape of cell, either of which can decide the sign of a change. Undoped rutile TiO₂ is much too soft here. Its permittivity in r²SCAN+rVV10 is about 270 along a and 440 along c, against a measured 90 and 167 at room temperature, and 115 and 251 at 4 K (Samara and Peercy). So it probably turns polar too readily with strain or dopants. In PBEsol even the stress-free crystal distorts, by its vibration at (½, ½, ¼), which the real one doesn't."], "members": [{"member": "1 O vacancy", "note": "By formal charges, its ions' shifts give a polarisation in µC/cm² of 6.5 in r²SCAN+rVV10, 6.1 in PBEsol and 6.4 in the LDA. Its own record lists a doubt.", "r²SCAN+rVV10": 38.8, "PBEsol": 37.8, "LDA": 42.0}, {"member": "2 F for O", "note": "By formal charges, its ions' shifts give a polarisation in µC/cm² of 7.9 in r²SCAN+rVV10, 7.2 in PBEsol and 7.4 in the LDA. Its own record lists a doubt.", "r²SCAN+rVV10": 32.5, "PBEsol": 30.3, "LDA": 35.3}, {"member": "2 Ta for Ti", "note": "As the cell repeats, its added Ta and Ba atoms form endless rows of sites under 4.7 Å apart, with the arrangement that is lowest in r²SCAN+rVV10 and the LDA. As the cell repeats, its added Ta and Ba atoms form an endless network of sites under 4.7 Å apart, with the arrangement that is lowest in PBEsol. By formal charges, its ions' shifts give a polarisation in µC/cm² of 23.2 in r²SCAN+rVV10, 29.3 in PBEsol and 22.9 in the LDA. The rutile cell ends in another form in PBEsol than in r²SCAN+rVV10 and the LDA, so their values are for different structures, in which some distances differ by about 1.0 Å or more, even at one volume. Its own record lists a doubt.", "r²SCAN+rVV10": 39.3, "PBEsol": 38.4, "LDA": 38.0}, {"member": "2 interstitial H", "note": "By formal charges, its ions' shifts give a polarisation in µC/cm² of 5.8 in r²SCAN+rVV10, 5.4 in PBEsol and 5.1 in the LDA. Its own record lists a doubt.", "r²SCAN+rVV10": 29.2, "PBEsol": 27.6, "LDA": 31.5}], "agreement": {"margin": 0.5, "all methods": {"on_each_member's_sign": {"agree": 4, "disagree": 0}, "on_each_pair's_order": {"agree": 5, "disagree": 1}}, "PBEsol against r²SCAN+rVV10": {"on_each_member's_sign": {"agree": 4, "disagree": 0}, "on_each_pair's_order": {"agree": 5, "disagree": 0, "too_close_to_tell": 1}, "mean_difference": -1.42, "mean_absolute_difference_as_percent_of_the_mean_size": 4.1, "mean_absolute_difference_in_changes_between_members_as_percent_of_their_mean_size": 12.3}, "LDA against r²SCAN+rVV10": {"on_each_member's_sign": {"agree": 4, "disagree": 0}, "on_each_pair's_order": {"agree": 5, "disagree": 0, "too_close_to_tell": 1}, "mean_difference": 1.75, "mean_absolute_difference_as_percent_of_the_mean_size": 6.9, "mean_absolute_difference_in_changes_between_members_as_percent_of_their_mean_size": 38.3}}}, {"quantity": "the permittivity between fields of ±1 MV/cm along the most polarisable axis", "methods_and_checks": ["DFT in VASP at 0 K, in small ordered cells, from structures that the learned potential PET-MAD proposed. Each functional has its own relaxations. Of the checks against measurements that bear on such cells, r²SCAN+rVV10 passed none and missed 1, as the members' records say. A doped cell is one arrangement in one shape of cell, either of which can decide the sign of a change."], "members": [{"member": "1 O vacancy", "note": "Its own record lists a doubt.", "r²SCAN+rVV10": 28.4, "PBEsol": 28.5, "LDA": 26.0}, {"member": "2 F for O", "note": "Its own record lists a doubt.", "r²SCAN+rVV10": 31.9, "PBEsol": 33.9, "LDA": 29.1}, {"member": "2 Ta for Ti", "note": "As the cell repeats, its added Ta and Ba atoms form endless rows of sites under 4.7 Å apart, with the arrangement that is lowest in r²SCAN+rVV10 and the LDA. As the cell repeats, its added Ta and Ba atoms form an endless network of sites under 4.7 Å apart, with the arrangement that is lowest in PBEsol. The rutile cell ends in another form in PBEsol than in r²SCAN+rVV10 and the LDA, so their values are for different structures, in which some distances differ by about 1.0 Å or more, even at one volume. Its own record lists a doubt.", "r²SCAN+rVV10": 27.9, "PBEsol": 27.9, "LDA": 28.2}, {"member": "2 interstitial H", "note": "Its own record lists a doubt.", "r²SCAN+rVV10": 36.7, "PBEsol": 38.5, "LDA": 34.1}], "agreement": {"margin": 1.0, "all methods": {"on_each_member's_sign": {"agree": 4, "disagree": 0}, "on_each_pair's_order": {"agree": 4, "disagree": 0, "too_close_to_tell": 2}}, "PBEsol against r²SCAN+rVV10": {"on_each_member's_sign": {"agree": 4, "disagree": 0}, "on_each_pair's_order": {"agree": 5, "disagree": 0, "too_close_to_tell": 1}, "mean_difference": 0.975, "mean_absolute_difference_as_percent_of_the_mean_size": 3.1, "mean_absolute_difference_in_changes_between_members_as_percent_of_their_mean_size": 25.8}, "LDA against r²SCAN+rVV10": {"on_each_member's_sign": {"agree": 4, "disagree": 0}, "on_each_pair's_order": {"agree": 4, "disagree": 0, "too_close_to_tell": 2}, "mean_difference": -1.87, "mean_absolute_difference_as_percent_of_the_mean_size": 6.5, "mean_absolute_difference_in_changes_between_members_as_percent_of_their_mean_size": 31.8}}}, {"quantity": "the gap, in eV", "methods_and_checks": ["DFT in VASP at 0 K, in small ordered cells, from structures that the learned potential PET-MAD proposed. Each functional has its own relaxations, but for the hybrids and any G₀W₀, which are on the r²SCAN+rVV10 structures. Of the checks against measurements that bear on such cells, HSE06 passed 1 and missed none, as the members' records say. A doped cell is one arrangement in one shape of cell, either of which can decide the sign of a change."], "members": [{"member": "1 O vacancy", "note": "Its own record lists a doubt.", "r²SCAN+rVV10": 2.89, "PBEsol": 2.51, "LDA": 2.5, "HSE06": 4.09, "dielectric-dependent hybrid": 4.22}, {"member": "2 F for O", "note": "Its own record lists a doubt.", "r²SCAN+rVV10": 2.88, "PBEsol": 2.49, "LDA": 2.49, "HSE06": 4.07, "dielectric-dependent hybrid": 4.19}, {"member": "2 Ta for Ti", "note": "As the cell repeats, its added Ta and Ba atoms form endless rows of sites under 4.7 Å apart, with the arrangement that is lowest in r²SCAN+rVV10 and the LDA. As the cell repeats, its added Ta and Ba atoms form an endless network of sites under 4.7 Å apart, with the arrangement that is lowest in PBEsol. The rutile cell ends in another form in PBEsol than in r²SCAN+rVV10 and the LDA, so their values are for different structures, in which some distances differ by about 1.0 Å or more, even at one volume. Its own record lists a doubt.", "r²SCAN+rVV10": 3.18, "PBEsol": 2.93, "LDA": 2.82, "HSE06": 4.4, "dielectric-dependent hybrid": 4.62}, {"member": "2 interstitial H", "note": "Its own record lists a doubt.", "r²SCAN+rVV10": 3.0, "PBEsol": 2.61, "LDA": 2.63, "HSE06": 4.21, "dielectric-dependent hybrid": 4.26}], "agreement": {"margin": 0.02, "all methods": {"on_each_member's_sign": {"agree": 4, "disagree": 0}, "on_each_pair's_order": {"agree": 5, "disagree": 0, "too_close_to_tell": 1}}, "PBEsol against r²SCAN+rVV10": {"on_each_member's_sign": {"agree": 4, "disagree": 0}, "on_each_pair's_order": {"agree": 5, "disagree": 0, "too_close_to_tell": 1}, "mean_difference": -0.353, "mean_absolute_difference_as_percent_of_the_mean_size": 11.8, "mean_absolute_difference_in_changes_between_members_as_percent_of_their_mean_size": 42.6}, "LDA against r²SCAN+rVV10": {"on_each_member's_sign": {"agree": 4, "disagree": 0}, "on_each_pair's_order": {"agree": 5, "disagree": 0, "too_close_to_tell": 1}, "mean_difference": -0.378, "mean_absolute_difference_as_percent_of_the_mean_size": 12.6, "mean_absolute_difference_in_changes_between_members_as_percent_of_their_mean_size": 10.9}, "HSE06 against r²SCAN+rVV10": {"on_each_member's_sign": {"agree": 4, "disagree": 0}, "on_each_pair's_order": {"agree": 5, "disagree": 0, "too_close_to_tell": 1}, "mean_difference": 1.21, "mean_absolute_difference_as_percent_of_the_mean_size": 40.3, "mean_absolute_difference_in_changes_between_members_as_percent_of_their_mean_size": 9.9}, "dielectric-dependent hybrid against r²SCAN+rVV10": {"on_each_member's_sign": {"agree": 4, "disagree": 0}, "on_each_pair's_order": {"agree": 5, "disagree": 0, "too_close_to_tell": 1}, "mean_difference": 1.33, "mean_absolute_difference_as_percent_of_the_mean_size": 44.7, "mean_absolute_difference_in_changes_between_members_as_percent_of_their_mean_size": 55.4}}}]}